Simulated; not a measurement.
{"material": "V₃Ge on GaN(10-10)", "family": "contacts to nitride semiconductors", "design": {"semiconductor": "GaN", "face": "(10-10)", "contact": "V3Ge"}, "name": "V₃Ge on GaN(10-10)", "semiconductor": "GaN", "semiconductor_face": "(10-10)", "contact": "V3Ge", "contact_structure": "relaxed from COD 1538974", "contact_space_group": "Pm-3n", "spin": "none, so any magnetic order is left out", "terminating_element": null, "segregated_element": null, "method": "Periodic cells of alternating semiconductor and contact, each with two interfaces and its own orientation of the contact, which takes the strain. The learned potential PET-MAD chose each cell's endings and arrangement. Our DFT code then relaxed all but the semiconductor's middle in r²SCAN (PAW, 480 eV). A barrier joins r²SCAN's Fermi level to the bulk's HSE06 band edges through the electrostatic potential in that middle, with spin–orbit coupling in the valence edge. It and the interface energy are means of the cell's two interfaces. The interface energy is against the bulk semiconductor and the strained contact, whose strain energy is the learned potential's, at the chemical potentials given, which are in the middle of any range that is left free, and against the pure element for any added atoms. That with no reservoir has each cell at the potentials that favour it least, of those that the two crystals allow. A relaxation has settled once its forces are under 0.12 eV/Å and the next step promises under 0.03 eV, or once they are under 0.35 eV/Å and two steps have gained under 0.03 eV.", "check_against_measurements": {"summary": "This method failed its comparison with measurements on such contacts. Against published electron barriers of 13 contacts on GaN and AlN, it was 1.16 eV off (root mean square), though studies of n-type and p-type layers differ by more than that among themselves. Within one study, the difference between two contacts was 1.00 eV off, which is worse than the 0.42 eV of predicting none. AlGaN₂, BN, most compounds and interface energies are unchecked. That comparison came before the search was made to favour stoichiometric faces, and a rerun of most of its cases was still worse than predicting none. The calculated gaps of GaN and AlN are 3.15 and 5.61 eV, against a measured 3.43 (Liu et al., MRS Proceedings) and 6.02 (Physical Review B 82, 075208, 2010). So these values are this method's, and aren't known to be a real contact's.", "properties": {}}, "notes": ["with one cell, the barrier is that of the arrangement found, and another search could give a different one", "every interface is clean and at 0 K; the search lets the outer 3 to 4 Å of each crystal mix, which for a reactive metal can take up most or all of the contact, as that may be only 11 Å thick", "the search is short and can miss the lowest arrangement, and the barriers have no image lowering or band bending", "the k-mesh is shifted to leave out the zone's centre, so states at a band's very edge aren't sampled; a negative barrier means that the Fermi level lies in the band, and its size is rough", "VASP supplied the band edges' small steps from the k-mesh to the true extrema, and the spin–orbit shift", "in choosing the cells, any more or less N than a stoichiometric face has was priced at whichever end of the semiconductor's range of chemical potentials favours it least"], "electron_barrier_eV": 0.62, "hole_barrier_eV": 2.53, "hse06_band_gap_eV": 3.15, "interface_energy_J_per_m2": 1.8, "interface_energy_with_no_reservoir_J_per_m2": 1.92, "values_are": "means over the cells", "cells_without_a_result": 0, "barrier_standard_error_eV": 0.27, "barrier_standard_error_is": "from the 0.27 eV by which such a contact's cells usually scatter", "chemical_potentials_against_the_elements_eV": {"Ga": -0.65, "N": -0.65, "V": -0.26, "Ge": -0.77}, "cells": [{"contact_face": "(100)", "contact_strains_percent": [3.4, -4.8], "area_angstrom2": 66.2, "formula": "Ga64Ge15N64V49", "electron_barrier_eV": 0.62, "hole_barrier_eV": 2.53, "interface_energy_J_per_m2": 1.8, "rough_electron_barriers_at_the_semiconductors_upper_and_lower_faces_from_the_field_in_its_middle_eV": [0.42, 0.82], "k_mesh": [4, 4, 1], "largest_force_eV_per_angstrom": 0.111, "relaxation_settled": true, "thickest_mixed_layer_angstrom": 0.9, "contact_atoms": 64, "contact_atoms_over_3.6_angstrom_from_the_semiconductors": 34, "structure_from_the_learned_potential": {"lattice_angstrom": [[-6.377, 0.0, 0.0], [-3.188, -10.388, 0.0], [1.962, -2.608, 35.683]], "species": ["V", "V", "V", "V", "V", "V", "Ge", "Ge", "Ge", "V", "V", "V", "V", "V", "N", "V", "V", "V", "Ga", "Ga", "N", "N", "N", "Ga", "Ga", "N", "Ga", "Ga", "N", "Ga", "Ga", "N", "N", "N", "Ga", "N", "N", "N", "Ga", "Ga", "Ga", "Ga", "N", "Ga", "N", "Ga", "N", "Ga", "N", "Ga", "N", "Ga", "N", "Ga", "N", "Ga", "N", "Ga", "N", "Ga", "N", "Ga", "N", "Ga", "N", "Ga", "N", "Ga", "N", "Ga", "N", "Ga", "N", "Ga", "N", "Ga", "N", "Ga", "N", "Ga", "N", "Ga", "N", "Ga", "N", "Ga", "N", "Ga", "N", "Ga", "N", "Ga", "N", "Ga", "N", "Ga", "N", "Ga", "N", "Ga", "N", "Ga", "N", "Ga", "N", "Ga", "Ga", "Ga", "Ga", "N", "N", "N", "N", "N", "N", "Ga", "Ga", "Ga", "Ga", "N", "N", "Ga", "Ga", "N", "N", "N", "Ga", "N", "Ga", "N", "Ga", "N", "Ga", "Ga", "Ga", "N", "N", "N", "Ga", "Ga", "N", "N", "Ga", "Ga", "N", "V", "V", "V", "V", "V", "V", "V", "Ge", "V", "Ge", "Ge", "V", "V", "V", "V", "V", "V", "Ge", "Ge", "Ge", "V", "V", "V", "V", "V", "V", "V", "V", "V", "Ge", "Ge", "Ge", "V", "V", "V", "V", "V", "V", "V", "V", "V", "Ge", "Ge", "Ge", "V", "V", "V"], "cartesian_positions_angstrom": [[-1.354, -2.814, -13.184], [-4.586, -6.281, -13.133], [-7.741, -9.713, -13.005], [-2.166, -5.455, -12.31], [-0.585, -0.196, -12.161], [-3.779, -3.599, -12.134], [-2.95, -1.096, -12.09], [-2.966, -7.968, -12.053], [-6.154, -4.531, -12.059], [-5.39, -8.845, -12.018], [-6.899, -7.146, -11.89], [-5.416, -1.832, -11.672], [-4.359, -6.043, -10.741], [-1.611, -3.073, -10.733], [-2.99, -4.599, -10.687], [-7.888, -9.811, -10.311], [-1.358, -0.184, -9.937], [-8.021, -5.527, -9.803], [-6.179, -7.676, -9.416], [-3.458, -2.001, -9.336], [-6.312, -10.007, -9.269], [-3.047, -9.723, -9.14], [-6.956, -4.257, -9.13], [-6.142, -2.392, -9.169], [-3.322, -7.703, -9.142], [-6.385, -7.141, -7.464], [-6.427, -5.152, -7.377], [-3.16, -5.269, -7.417], [-3.225, -1.934, -7.355], [-3.178, 0.008, -7.295], [-6.334, 0.027, -7.272], [-6.354, -1.918, -7.304], [-3.189, -7.223, -7.254], [-4.78, -4.571, -6.531], [-1.614, -2.602, -6.481], [-4.779, -9.735, -6.431], [-1.623, -4.556, -6.41], [-7.933, -9.731, -6.405], [-7.94, -7.79, -6.431], [-4.814, -7.785, -6.421], [-4.769, -2.612, -6.418], [-1.598, -5.194, -4.576], [-7.96, -7.148, -4.601], [-4.784, -5.189, -4.608], [-4.795, -7.142, -4.602], [-7.965, -10.395, -4.567], [-4.781, -1.964, -4.595], [-4.783, -10.399, -4.578], [-1.598, -1.962, -4.625], [-3.188, -7.789, -3.682], [-3.188, -9.746, -3.682], [-6.377, -7.789, -3.682], [-6.377, -9.746, -3.682], [-6.377, -2.595, -3.682], [-6.377, -4.552, -3.682], [-3.188, -2.595, -3.682], [-3.188, -4.552, -3.682], [-6.377, -5.192, -1.841], [-6.377, -7.148, -1.841], [-3.188, -5.192, -1.841], [-3.188, -7.148, -1.841], [-6.377, -10.386, -1.841], [-3.188, -1.955, -1.841], [-3.188, -10.386, -1.841], [-6.377, -1.955, -1.841], [-7.971, -7.789, -0.92], [-7.971, -9.746, -0.92], [-4.783, -7.789, -0.92], [-4.783, -9.746, -0.92], [-4.783, -2.595, -0.92], [-4.783, -4.552, -0.92], [-1.594, -2.595, -0.92], [-1.594, -4.552, -0.92], [-4.783, -5.192, 0.92], [-4.783, -7.148, 0.92], [-1.594, -5.192, 0.92], [-7.971, -7.148, 0.92], [-4.783, -10.386, 0.92], [-1.594, -1.955, 0.92], [-7.971, -10.386, 0.92], [-4.783, -1.955, 0.92], [-6.377, -7.789, 1.841], [-6.377, -9.746, 1.841], [-3.188, -7.789, 1.841], [-3.188, -9.746, 1.841], [-3.188, -2.595, 1.841], [-3.188, -4.552, 1.841], [-6.377, -2.595, 1.841], [-6.377, -4.552, 1.841], [-3.188, -5.192, 3.682], [-3.188, -7.148, 3.682], [-6.377, -5.192, 3.682], [-6.377, -7.148, 3.682], [-3.188, -10.386, 3.682], [-6.377, -1.955, 3.682], [-6.377, -10.386, 3.682], [-3.188, -1.955, 3.682], [-4.782, -7.786, 4.592], [-4.783, -9.742, 4.595], [-7.97, -7.787, 4.579], [-7.972, -9.742, 4.587], [-1.593, -2.595, 4.595], [-1.595, -4.55, 4.618], [-4.78, -2.601, 4.588], [-4.785, -4.557, 4.62], [-4.782, -0.007, 6.399], [-1.594, 0.0, 6.414], [-7.975, -5.186, 6.45], [-4.792, -5.194, 6.454], [-7.97, -7.138, 6.421], [-4.772, -1.961, 6.44], [-1.587, -1.958, 6.455], [-4.783, -7.149, 6.454], [-3.181, -9.742, 7.319], [-6.387, -9.745, 7.319], [-3.167, -7.785, 7.326], [-6.394, -7.786, 7.327], [-6.359, -2.606, 7.345], [-3.184, -2.601, 7.359], [-3.199, -4.554, 7.396], [-6.386, -4.559, 7.41], [-6.36, -0.017, 9.12], [-3.201, -0.03, 9.119], [-6.417, -7.131, 9.188], [-3.135, -7.131, 9.188], [-6.314, -1.968, 9.197], [-3.216, -5.18, 9.224], [-3.18, -1.975, 9.227], [-6.403, -5.183, 9.255], [-4.789, -9.712, 9.951], [-4.776, -7.772, 9.954], [-7.959, -9.762, 10.059], [-1.533, -2.521, 10.102], [-7.95, -7.801, 10.152], [-4.764, -2.643, 10.188], [-1.622, -4.497, 10.186], [-4.822, -4.594, 10.232], [-4.697, -7.234, 11.795], [-4.909, -10.081, 11.82], [-4.983, -0.055, 11.845], [-1.344, -1.656, 11.868], [-4.634, -1.973, 12.025], [-2.055, -4.778, 12.012], [-4.758, -5.224, 12.123], [-7.873, -7.506, 12.172], [-3.115, -8.33, 12.726], [-2.868, -2.011, 12.774], [-6.088, -7.686, 12.897], [-0.342, -1.029, 13.642], [-8.062, -6.396, 13.974], [-5.011, -2.759, 14.014], [-3.341, -4.502, 14.12], [-7.379, -3.576, 14.164], [-5.076, -9.576, 14.298], [-4.262, -0.19, 14.353], [-4.161, -7.042, 14.48], [-5.822, -5.37, 15.0], [-9.017, -8.851, 15.23], [-2.629, -1.918, 15.201], [-3.396, -6.193, 16.635], [-6.635, -2.766, 16.487], [-6.627, -9.74, 16.59], [-7.372, -7.135, 16.427], [-4.211, -3.677, 16.434], [-1.007, -0.226, 16.492], [-4.963, -8.08, 16.636], [-1.741, -4.552, 16.456], [-4.982, -1.142, 16.584], [-8.989, -8.86, 17.667], [-5.802, -5.402, 17.594], [-2.619, -1.942, 17.672], [-3.445, -4.548, 18.857], [-6.647, -1.11, 18.9], [-6.636, -8.038, 18.856], [-4.208, -7.118, 18.921], [-7.398, -3.671, 18.864], [-4.208, -0.228, 18.922], [-8.146, -6.227, 18.846], [-4.972, -2.786, 18.84], [-4.964, -9.705, 18.902], [-9.002, -8.887, 20.092], [-5.802, -5.377, 20.053], [-2.604, -1.945, 20.142], [-3.456, -6.216, 21.267], [-6.643, -2.777, 21.247], [-6.632, -9.715, 21.257], [-7.41, -7.112, 21.187], [-4.192, -3.672, 21.246], [-1.031, -0.221, 21.314], [-4.952, -8.025, 21.252], [-1.779, -4.55, 21.265], [-4.974, -1.103, 21.282]]}, "structure_relaxed_in_r2scan": {"lattice_angstrom": [[-6.377, 0.0, 0.0], [-3.188, -10.388, 0.0], [1.892, -2.656, 35.654]], "species": ["V", "V", "V", "V", "V", "V", "Ge", "Ge", "Ge", "V", "V", "V", "V", "V", "N", "V", "V", "V", "Ga", "Ga", "N", "N", "N", "Ga", "Ga", "N", "Ga", "Ga", "N", "Ga", "Ga", "N", "N", "N", "Ga", "N", "N", "N", "Ga", "Ga", "Ga", "Ga", "N", "Ga", "N", "Ga", "N", "Ga", "N", "Ga", "N", "Ga", "N", "Ga", "N", "Ga", "N", "Ga", "N", "Ga", "N", "Ga", "N", "Ga", "N", "Ga", "N", "Ga", "N", "Ga", "N", "Ga", "N", "Ga", "N", "Ga", "N", "Ga", "N", "Ga", "N", "Ga", "N", "Ga", "N", "Ga", "N", "Ga", "N", "Ga", "N", "Ga", "N", "Ga", "N", "Ga", "N", "Ga", "N", "Ga", "N", "Ga", "N", "Ga", "N", "Ga", "Ga", "Ga", "Ga", "N", "N", "N", "N", "N", "N", "Ga", "Ga", "Ga", "Ga", "N", "N", "Ga", "Ga", "N", "N", "N", "Ga", "N", "Ga", "N", "Ga", "N", "Ga", "Ga", "Ga", "N", "N", "N", "Ga", "Ga", "N", "N", "Ga", "Ga", "N", "V", "V", "V", "V", "V", "V", "V", "Ge", "V", "Ge", "Ge", "V", "V", "V", "V", "V", "V", "Ge", "Ge", "Ge", "V", "V", "V", "V", "V", "V", "V", "V", "V", "Ge", "Ge", "Ge", "V", "V", "V", "V", "V", "V", "V", "V", "V", "Ge", "Ge", "Ge", "V", "V", "V"], "cartesian_positions_angstrom": [[-1.313, -2.746, -13.121], [-4.522, -6.213, -13.144], [-7.695, -9.641, -13.009], [-2.1, -5.4, -12.291], [-0.553, -0.121, -12.136], [-3.722, -3.567, -12.106], [-2.946, -1.051, -12.068], [-2.91, -7.886, -12.039], [-6.1, -4.476, -12.068], [-5.35, -8.824, -12.037], [-6.801, -7.062, -11.877], [-5.424, -1.801, -11.657], [-4.404, -5.971, -10.698], [-1.62, -3.091, -10.666], [-2.974, -4.63, -10.675], [-7.892, -9.783, -10.307], [-1.348, -0.151, -9.898], [-8.011, -5.586, -9.8], [-6.166, -7.706, -9.427], [-3.507, -1.936, -9.366], [-6.331, -10.035, -9.236], [-3.043, -9.714, -9.113], [-6.922, -4.276, -9.153], [-6.123, -2.384, -9.182], [-3.319, -7.701, -9.161], [-6.382, -7.14, -7.469], [-6.432, -5.144, -7.397], [-3.174, -5.271, -7.447], [-3.228, -1.935, -7.343], [-3.18, -0.004, -7.278], [-6.337, 0.021, -7.259], [-6.35, -1.92, -7.299], [-3.194, -7.226, -7.252], [-4.787, -4.57, -6.52], [-1.617, -2.609, -6.496], [-4.78, -9.732, -6.419], [-1.63, -4.56, -6.418], [-7.934, -9.728, -6.395], [-7.942, -7.784, -6.443], [-4.817, -7.778, -6.427], [-4.768, -2.613, -6.419], [-1.6, -5.193, -4.592], [-7.959, -7.147, -4.596], [-4.783, -5.189, -4.623], [-4.795, -7.141, -4.592], [-7.965, -10.397, -4.571], [-4.782, -1.963, -4.584], [-4.784, -10.402, -4.583], [-1.597, -1.964, -4.62], [-3.188, -7.789, -3.682], [-3.188, -9.746, -3.682], [-6.377, -7.789, -3.682], [-6.377, -9.746, -3.682], [-6.377, -2.595, -3.682], [-6.377, -4.552, -3.682], [-3.188, -2.595, -3.682], [-3.188, -4.552, -3.682], [-6.377, -5.192, -1.841], [-6.377, -7.148, -1.841], [-3.188, -5.192, -1.841], [-3.188, -7.148, -1.841], [-6.377, -10.386, -1.841], [-3.188, -1.955, -1.841], [-3.188, -10.386, -1.841], [-6.377, -1.955, -1.841], [-7.971, -7.789, -0.92], [-7.971, -9.746, -0.92], [-4.783, -7.789, -0.92], [-4.783, -9.746, -0.92], [-4.783, -2.595, -0.92], [-4.783, -4.552, -0.92], [-1.594, -2.595, -0.92], [-1.594, -4.552, -0.92], [-4.783, -5.192, 0.92], [-4.783, -7.148, 0.92], [-1.594, -5.192, 0.92], [-7.971, -7.148, 0.92], [-4.783, -10.386, 0.92], [-1.594, -1.955, 0.92], [-7.971, -10.386, 0.92], [-4.783, -1.955, 0.92], [-6.377, -7.789, 1.841], [-6.377, -9.746, 1.841], [-3.188, -7.789, 1.841], [-3.188, -9.746, 1.841], [-3.188, -2.595, 1.841], [-3.188, -4.552, 1.841], [-6.377, -2.595, 1.841], [-6.377, -4.552, 1.841], [-3.188, -5.192, 3.682], [-3.188, -7.148, 3.682], [-6.377, -5.192, 3.682], [-6.377, -7.148, 3.682], [-3.188, -10.386, 3.682], [-6.377, -1.955, 3.682], [-6.377, -10.386, 3.682], [-3.188, -1.955, 3.682], [-4.782, -7.786, 4.599], [-4.782, -9.743, 4.594], [-7.97, -7.788, 4.584], [-7.971, -9.742, 4.585], [-1.593, -2.594, 4.603], [-1.595, -4.549, 4.613], [-4.78, -2.6, 4.596], [-4.784, -4.556, 4.616], [-4.778, -0.004, 6.408], [-1.588, 0.003, 6.424], [-7.971, -5.184, 6.455], [-4.788, -5.192, 6.459], [-7.964, -7.136, 6.415], [-4.767, -1.959, 6.438], [-1.582, -1.956, 6.455], [-4.777, -7.148, 6.45], [-3.174, -9.739, 7.321], [-6.381, -9.742, 7.319], [-3.159, -7.782, 7.336], [-6.39, -7.785, 7.335], [-6.353, -2.603, 7.359], [-3.181, -2.598, 7.373], [-3.194, -4.55, 7.39], [-6.381, -4.555, 7.402], [-6.353, -0.008, 9.141], [-3.196, -0.022, 9.139], [-6.404, -7.125, 9.177], [-3.121, -7.124, 9.178], [-6.305, -1.958, 9.198], [-3.207, -5.173, 9.236], [-3.173, -1.969, 9.227], [-6.39, -5.178, 9.264], [-4.781, -9.711, 9.959], [-4.766, -7.772, 9.95], [-7.954, -9.755, 10.066], [-1.524, -2.526, 10.114], [-7.935, -7.798, 10.161], [-4.758, -2.632, 10.212], [-1.61, -4.498, 10.179], [-4.811, -4.58, 10.217], [-4.651, -7.223, 11.768], [-4.889, -10.12, 11.84], [-4.98, -0.03, 11.892], [-1.34, -1.702, 11.873], [-4.661, -1.981, 12.057], [-2.037, -4.767, 12.028], [-4.73, -5.22, 12.138], [-7.854, -7.491, 12.148], [-3.159, -8.3, 12.674], [-2.875, -2.02, 12.784], [-6.053, -7.656, 12.894], [-0.352, -1.03, 13.704], [-8.098, -6.48, 13.93], [-4.999, -2.785, 14.013], [-3.326, -4.517, 14.129], [-7.381, -3.551, 14.169], [-5.099, -9.543, 14.273], [-4.25, -0.229, 14.361], [-4.161, -7.051, 14.462], [-5.825, -5.367, 14.942], [-9.012, -8.868, 15.214], [-2.648, -1.946, 15.206], [-3.437, -6.192, 16.61], [-6.659, -2.775, 16.509], [-6.663, -9.748, 16.566], [-7.397, -7.128, 16.43], [-4.23, -3.684, 16.439], [-1.037, -0.228, 16.464], [-4.968, -8.069, 16.606], [-1.746, -4.547, 16.442], [-4.997, -1.154, 16.559], [-9.015, -8.863, 17.631], [-5.818, -5.407, 17.58], [-2.628, -1.953, 17.659], [-3.465, -4.559, 18.851], [-6.674, -1.113, 18.89], [-6.652, -8.044, 18.845], [-4.218, -7.121, 18.902], [-7.41, -3.683, 18.877], [-4.224, -0.235, 18.905], [-8.145, -6.235, 18.852], [-4.985, -2.786, 18.824], [-4.98, -9.708, 18.879], [-9.006, -8.881, 20.063], [-5.799, -5.388, 20.073], [-2.62, -1.946, 20.124], [-3.464, -6.225, 21.236], [-6.678, -2.78, 21.264], [-6.661, -9.718, 21.238], [-7.414, -7.116, 21.168], [-4.212, -3.665, 21.252], [-1.049, -0.201, 21.283], [-4.95, -8.015, 21.233], [-1.798, -4.564, 21.262], [-4.991, -1.084, 21.267]]}}], "notes_on_the_results": {"notes": ["the search could add or remove atoms at the chemical potentials given, as if from a reservoir, and the interface energy includes what that gained; had the two crystals been their only source, with pure elements left over, the same cells would give 1.92 J/m², or less if those elements reacted in turn"]}, "run_times": ["structure search with the learned potential PET-MAD (192 atoms): 1,084 s on 16 vCPUs (AMD EPYC).", "r²SCAN relaxation in our DFT code (192 atoms): 365 s on 16 vCPUs (AMD EPYC).", "r²SCAN single point in our DFT code (192 atoms): 2,426 s on 16 vCPUs (AMD EPYC)."]}